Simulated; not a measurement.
{"formula": "MgTiRh2", "space_group": "P4/mmm", "property": "orbital make-up of the electronic states", "method": {"name": "r²SCAN, with Löwdin's projections of the states", "program": "our DFT code", "known_error": "In our tests on 61 crystals, our DFT code and VASP agreed within 0.05 eV on a centre and 1 point on a share nine times in ten, but another choice of orbitals often changes a share by 10 to 60% of itself, and typically moves a centre by 0.1 eV, or by 0.3 for an early metal's d and 0.7 for a metal's p."}, "notes": ["Our DFT code projects the states on free atoms' orbitals, made orthogonal by Löwdin's method, and our own script averages over energy, so counts and shares are approximate.", "A shell's centre is the mean energy of the middle 80% of its filled states, over all its element's atoms, and its marks are the means around their 10% and 90% points. Its count includes its share of the bonds, so a formally empty shell has one too.", "Energies are from the Fermi level, and states are counted down to −12 eV, or −17 for Ti 3d. A shell may have gaps between its marks, so its centre is a mean and needn't be a level. Weight in a distant band can pull a mark far out, and the centre too.", "Densities of states are of both spins, and are converged to about 5%, except beside narrow peaks and in dips. Those at the Fermi level are averaged over about 0.1 eV, so beside a steep edge they take in its tail.", "The rest of the states lies in shells that aren't named, such as most elements' outer s, or in no orbital, as between the atoms. Most metals' empty p shells aren't projected on, so their neighbours' counts and shares take in part of that weight."], "values": {"filled_shells": {"Ti 3d": {"electrons_per_atom": 2.7, "centre_eV": -3.0, "lower_mark_eV": -4.7, "upper_mark_eV": -0.8}, "Rh 4d": {"electrons_per_atom": 8.5, "centre_eV": -3.06, "lower_mark_eV": -4.6, "upper_mark_eV": -1.6}}, "states_at_the_fermi_level_per_eV_per_atom": 0.21, "mean_states_per_eV_per_atom_in_ranges_from_the_fermi_level": {"−1.5 to 0 eV": 0.4, "−0.3 to 0 eV": 0.22, "0 to 0.3 eV": 0.25, "0 to 1.5 eV": 0.96}, "shares_at_the_fermi_level_percent": {"Rh 4d": 44, "Ti 3d": 30, "the rest": 25}, "states_at_the_fermi_level_per_eV_per_atom_of_its_element": {"Ti 3d": 0.26, "Rh 4d": 0.19}}, "structure": {"cell": {"a": 3.089, "c": 6.175}, "sites": [["Mg", "1a", 0, 0, 0], ["Ti", "1b", 0, 0, 0.5], ["Rh", "2h", 0.5, 0.5, 0.2647]], "relaxed_in": "r²SCAN", "starting_structure": "a calculated one from the Open Quantum Materials Database"}, "ground_state": {"method": "r²SCAN", "program": "our DFT code", "energy_above_hull_meV_per_atom": 0, "magnetic_order": "none"}, "notes_on_the_results": {"notes": ["Within 1.5 eV of the Fermi level the density of states, per eV and atom and averaged over about 0.1 eV, is highest (1.72) at +0.85 eV. Within 1.5 eV of the Fermi level it is lowest (0.18) at +0.05 eV.", "The remaining notes are on the crystal's structure and ground state.", "An estimate puts this formula's other structure higher. It rests on a stored DFT result in our DFT code's r²SCAN+rVV10, shifted by a fit to the scale of our DFT code's r²SCAN. Only the shift depends on a structure that a learned potential relaxed."]}, "run_times": {"this_property": ["Our DFT code, r²SCAN single point with density of states (4 atoms, 864 k-points, 4,851-point k-mesh for the density of states): 18 s on 4 vCPUs (AMD EPYC)."]}}